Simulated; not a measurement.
{"material": "amorphous Si₀.₆Ti₀.₄O₂ on Ge", "family": "amorphous insulators on silicon, germanium and other cubic channels", "design": {"channel": "Ge", "host": "Si", "guest": "Ti", "share": 0.4, "nitrogen": 0}, "what": "one periodic stack of amorphous Si₀.₆Ti₀.₄O₂ and Ge(001), with two interfaces", "formula": "Ti18Ge88O106Si27", "method": "A stack is periodic, with two abrupt interfaces on Ge(001), and has no native oxide, interlayer, hydrogen or fixed charge. The insulator has just enough extra anions to take the electrons of the faces' cut bonds. The insulator was melted and quenched between the faces by the learned potential PET-MAD, with every mass set to 25 u, under restraints that keep the channel whole, its back bonds free of anions, the anions apart and the film unpolarised. Then r²SCAN relaxed it for up to about eight steps at one k-point, with the channel's inner planes held, and lined up the two sides by the potentials at their atoms. The insulator's edges are medians over 6 cells of the glass alone, which PET-MAD quenched and r²SCAN relaxed. They are from PBE0 with 1/ε∞ of exact exchange, in one snapshot of PET-MAD's zero-point and 300 K vibrations. The channel's edges are HSE06's at r²SCAN's lattice, with the valence edge raised as spin–orbit coupling raises r²SCAN's. The code is our DFT code, but for the channel's lattice and spin–orbit shift and the glass's ε∞, which are VASP's.", "check_against_measurements": {"summary": "This method failed its check, against internal photoemission from one group on 12 channels and photoemission from seven groups on silicon. Between channels, a change in the insulator's conduction edge over the channel's valence edge was 0.68 eV off (root mean square), where 0.5 was allowed and predicting no change gives 0.70. A change of insulator was 0.69 eV off for electrons, against 0.64, and 0.87 for holes, against 0.92. Without silica, both were about twice as far off as predicting no change. Against internal photoemission, the conduction edges of insulators other than silica lay 0.5 eV too low on silicon, on average, and 0.5 eV too high on germanium. Barriers for holes were 0.7 eV too high on average, and Al₂O₃'s and HfO₂'s on silicon 0.9 to 2.3 eV too high. Nine of the alloy channels weren't compared, SiGe among them. The channel's gap, which the barrier for electrons subtracts, is unchecked, as are the density, the permittivity and the bonds.", "properties": {}}, "caveats": ["The potential feels no long-range field, and it sets where the ions near the interface end up, and so the interface's dipole. Melting eight pairs again in r²SCAN moved their mean barriers by up to 0.7 eV, and the standard errors leave that out.", "A stack has a gap if r²SCAN gives it over 0.3 eV at its one k-point. The others are averaged in, and the mean is unsound if they are the majority.", "By our own rule, a cell is partly crystallised if its cations' strongest Bragg peak is over half a perfect crystal's. Glassy ones have 0.15 to 0.4 of it, and some lie between.", "The hybrid's gaps of these glasses can miss those of real films by about 2 eV either way. Silica's is 9.9 eV against a measured 8.9 (Afanas'ev and Stesmans, 2000)."], "this_stack": {"electron_barrier_ev": 2.521, "hole_barrier_ev": 3.928, "r2scan_gap_at_one_k_point_ev": 0.782}, "mean_of_all_stacks": {"electron_barrier_ev": 2.337, "hole_barrier_ev": 4.111, "percent_with_a_gap": 80.0}, "partly_crystallised": false, "strongest_bragg_peak_of_the_cations": 0.317, "mean_atom_of_the_channel_faces": {"bonds_to_insulator_anions": 2.062, "bonds_to_insulator_cations": 0.0, "bonds_along_the_face": 0.0, "share_with_under_four_bonds": 0.0}, "largest_force_left_ev_angstrom": 0.045, "quench_ps": 13.8, "structure_from_learned_potential": {"lattice_angstrom": [[11.361, 0.0, 0.0], [0.0, 11.361, 0.0], [0.0, 0.0, 31.804]], "sites_fractional": [["Ge", 0.0206, 0.013, 0.4397], ["Ge", 0.2512, 0.2608, 0.4431], ["Ge", 0.04, 0.5342, 0.4518], ["Ge", 0.2444, 0.7407, 0.4399], ["Ge", 0.5235, 0.0326, 0.448], ["Ge", 0.7551, 0.185, 0.4664], ["Ge", 0.4955, 0.4645, 0.4406], ["Ge", 0.7455, 0.7502, 0.4498], ["Ge", 0.1226, 0.3872, 0.4018], ["Ge", 0.376, 0.125, 0.4019], ["Ge", 0.1327, 0.8766, 0.397], ["Ge", 0.3866, 0.6209, 0.4014], ["Ge", 0.6548, 0.3536, 0.4056], ["Ge", 0.8734, 0.1315, 0.4029], ["Ge", 0.6277, 0.883, 0.4044], ["Ge", 0.881, 0.6279, 0.4069], ["Ge", 0.9996, 0.2558, 0.3586], ["Ge", 0.2553, 0.0037, 0.356], ["Ge", 0.9986, 0.75, 0.358], ["Ge", 0.2542, 0.5032, 0.3568], ["Ge", 0.5062, 0.2552, 0.3587], ["Ge", 0.752, 0.0026, 0.3581], ["Ge", 0.5051, 0.7548, 0.3586], ["Ge", 0.7516, 0.5021, 0.36], ["Ge", 0.125, 0.125, 0.3126], ["Ge", 0.375, 0.375, 0.3126], ["Ge", 0.125, 0.625, 0.3126], ["Ge", 0.375, 0.875, 0.3126], ["Ge", 0.625, 0.125, 0.3126], ["Ge", 0.875, 0.375, 0.3126], ["Ge", 0.625, 0.625, 0.3126], ["Ge", 0.875, 0.875, 0.3126], ["Ge", 0.0, 0.0, 0.2679], ["Ge", 0.25, 0.25, 0.2679], ["Ge", 0.0, 0.5, 0.2679], ["Ge", 0.25, 0.75, 0.2679], ["Ge", 0.5, 0.0, 0.2679], ["Ge", 0.75, 0.25, 0.2679], ["Ge", 0.5, 0.5, 0.2679], ["Ge", 0.75, 0.75, 0.2679], ["Ge", 0.125, 0.375, 0.2233], ["Ge", 0.375, 0.125, 0.2233], ["Ge", 0.125, 0.875, 0.2233], ["Ge", 0.375, 0.625, 0.2233], ["Ge", 0.625, 0.375, 0.2233], ["Ge", 0.875, 0.125, 0.2233], ["Ge", 0.625, 0.875, 0.2233], ["Ge", 0.875, 0.625, 0.2233], ["Ge", 0.0, 0.25, 0.1786], ["Ge", 0.25, 0.0, 0.1786], ["Ge", 0.0, 0.75, 0.1786], ["Ge", 0.25, 0.5, 0.1786], ["Ge", 0.5, 0.25, 0.1786], ["Ge", 0.75, 0.0, 0.1786], ["Ge", 0.5, 0.75, 0.1786], ["Ge", 0.75, 0.5, 0.1786], ["Ge", 0.125, 0.125, 0.134], ["Ge", 0.375, 0.375, 0.134], ["Ge", 0.125, 0.625, 0.134], ["Ge", 0.375, 0.875, 0.134], ["Ge", 0.625, 0.125, 0.134], ["Ge", 0.875, 0.375, 0.134], ["Ge", 0.625, 0.625, 0.134], ["Ge", 0.875, 0.875, 0.134], ["Ge", 0.0013, 0.0038, 0.087], ["Ge", 0.2463, 0.2537, 0.0867], ["Ge", 0.0032, 0.499, 0.0894], ["Ge", 0.2516, 0.7579, 0.0899], ["Ge", 0.4953, 0.9993, 0.0878], ["Ge", 0.7469, 0.252, 0.0922], ["Ge", 0.4953, 0.5015, 0.0905], ["Ge", 0.7464, 0.7585, 0.0899], ["Ge", 0.1167, 0.3756, 0.0393], ["Ge", 0.3764, 0.1315, 0.0432], ["Ge", 0.1482, 0.8967, 0.0431], ["Ge", 0.3806, 0.6357, 0.047], ["Ge", 0.6227, 0.3758, 0.0494], ["Ge", 0.8687, 0.1358, 0.0462], ["Ge", 0.62, 0.8744, 0.0425], ["Ge", 0.8817, 0.6372, 0.0503], ["Ge", 0.9398, 0.2952, 0.9995], ["Ge", 0.2523, 0.0363, 0.9899], ["Ge", 0.0335, 0.7449, 0.0099], ["Ge", 0.2396, 0.5288, 0.0045], ["Ge", 0.5261, 0.2352, 0.0021], ["Ge", 0.7271, 0.025, 0.0033], ["Ge", 0.5378, 0.7109, 0.9985], ["Ge", 0.7489, 0.5106, 0.0127], ["O", 0.4624, 0.3083, 0.9594], ["O", 0.6281, 0.3022, 0.8754], ["O", 0.6528, 0.1059, 0.6482], ["Si", 0.5783, 0.2219, 0.7654], ["Si", 0.5269, 0.7672, 0.6563], ["O", 0.6033, 0.1666, 0.455], ["Si", 0.5495, 0.1952, 0.8553], ["Si", 0.3087, 0.6163, 0.6513], ["O", 0.4606, 0.0966, 0.6052], ["Si", 0.8409, 0.9707, 0.6907], ["O", 0.3243, 0.9084, 0.5666], ["Ti", 0.4072, 0.8589, 0.5219], ["O", 0.147, 0.4186, 0.8354], ["O", 0.9849, 0.4239, 0.6911], ["Si", 0.886, 0.5004, 0.8004], ["Ti", 0.7111, 0.2516, 0.6356], ["O", 0.9804, 0.942, 0.4869], ["O", 0.2162, 0.746, 0.8158], ["Ti", 0.5858, 0.6054, 0.5224], ["O", 0.4888, 0.2499, 0.5314], ["O", 0.1036, 0.1321, 0.4636], ["O", 0.6299, 0.72, 0.8839], ["O", 0.6418, 0.0862, 0.8531], ["Si", 0.0438, 0.1385, 0.933], ["O", 0.0912, 0.733, 0.7364], ["O", 0.4993, 0.9081, 0.8922], ["O", 0.1299, 0.1251, 0.9748], ["O", 0.4981, 0.4749, 0.9033], ["Si", 0.2056, 0.9785, 0.5799], ["Ti", 0.239, 0.242, 0.7202], ["Ti", 0.0441, 0.6435, 0.9236], ["O", 0.63, 0.1323, 0.9811], ["O", 0.8801, 0.6413, 0.7148], ["O", 0.8458, 0.4144, 0.9848], ["Si", 0.532, 0.7392, 0.7551], ["Ti", 0.3929, 0.5192, 0.7385], ["O", 0.3011, 0.8708, 0.7496], ["O", 0.7721, 0.0491, 0.4931], ["O", 0.3426, 0.3735, 0.7217], ["O", 0.9464, 0.2441, 0.757], ["O", 0.8813, 0.3815, 0.8295], ["O", 0.869, 0.1184, 0.8386], ["Ti", 0.0697, 0.7332, 0.6065], ["O", 0.657, 0.6388, 0.4725], ["Si", 0.7867, 0.8982, 0.5958], ["Si", 0.739, 0.6456, 0.6076], ["O", 0.3044, 0.8207, 0.4817], ["O", 0.7332, 0.5013, 0.9063], ["O", 0.5555, 0.2786, 0.7204], ["O", 0.4929, 0.5059, 0.6917], ["O", 0.354, 0.4718, 0.5561], ["O", 0.9253, 0.8781, 0.7148], ["O", 0.7715, 0.4835, 0.7672], ["O", 0.1343, 0.4333, 0.58], ["O", 0.1419, 0.6468, 0.4643], ["O", 0.3731, 0.3645, 0.455], ["O", 0.5768, 0.3339, 0.6338], ["O", 0.8682, 0.9557, 0.5594], ["Si", 0.6226, 0.4415, 0.8814], ["Ti", 0.8527, 0.4973, 0.6884], ["O", 0.6503, 0.6067, 0.9851], ["Si", 0.0279, 0.4924, 0.5528], ["Ti", 0.9551, 0.2506, 0.7005], ["Si", 0.5676, 0.0155, 0.6228], ["O", 0.1007, 0.2143, 0.8954], ["O", 0.242, 0.5385, 0.772], ["O", 0.3022, 0.2762, 0.5903], ["Si", 0.4, 0.4122, 0.9327], ["O", 0.8007, 0.2328, 0.5869], ["Si", 0.7644, 0.0212, 0.8424], ["O", 0.6794, 0.58, 0.5674], ["O", 0.8907, 0.7044, 0.9048], ["O", 0.7135, 0.9538, 0.7148], ["O", 0.3886, 0.7121, 0.8741], ["O", 0.293, 0.6279, 0.7015], ["Si", 0.2719, 0.4183, 0.5922], ["Ti", 0.4726, 0.3534, 0.6787], ["O", 0.4808, 0.7463, 0.9495], ["O", 0.2279, 0.2635, 0.5022], ["O", 0.6438, 0.5152, 0.8374], ["O", 0.5123, 0.9088, 0.6506], ["O", 0.3044, 0.1194, 0.747], ["O", 0.8108, 0.5527, 0.6362], ["Ti", 0.857, 0.2421, 0.8027], ["O", 0.886, 0.1044, 0.6914], ["Si", 0.8739, 0.2865, 0.5476], ["Si", 0.6505, 0.9681, 0.759], ["O", 0.0401, 0.4704, 0.502], ["O", 0.4129, 0.6756, 0.7689], ["Ti", 0.3837, 0.9961, 0.7702], ["O", 0.6421, 0.6708, 0.776], ["Si", 0.1413, 0.4456, 0.7849], ["O", 0.9988, 0.2184, 0.5347], ["O", 0.2037, 0.6663, 0.6219], ["O", 0.4933, 0.9751, 0.498], ["Ti", 0.7653, 0.6349, 0.8762], ["Ti", 0.392, 0.348, 0.5187], ["Si", 0.5017, 0.7668, 0.8992], ["O", 0.8042, 0.9213, 0.8756], ["O", 0.1585, 0.6919, 0.8921], ["O", 0.5052, 0.2414, 0.8088], ["O", 0.5095, 0.4777, 0.4975], ["O", 0.7141, 0.2345, 0.7792], ["O", 0.1052, 0.8843, 0.5911], ["O", 0.0018, 0.7922, 0.9584], ["O", 0.4393, 0.1578, 0.8834], ["O", 0.6518, 0.9461, 0.5886], ["O", 0.9095, 0.4176, 0.563], ["Ti", 0.2377, 0.7249, 0.7592], ["Ti", 0.1394, 0.3703, 0.8877], ["O", 0.2885, 0.3669, 0.9064], ["O", 0.2494, 0.8985, 0.8802], ["Ti", 0.892, 0.8909, 0.9227], ["O", 0.6432, 0.7145, 0.6355], ["O", 0.0169, 0.6285, 0.5659], ["O", 0.8284, 0.932, 0.6421], ["O", 0.1249, 0.6283, 0.9832], ["O", 0.0112, 0.5041, 0.7773], ["O", 0.1064, 0.2149, 0.6885], ["Si", 0.341, 0.1642, 0.6203], ["O", 0.1675, 0.0615, 0.5405], ["O", 0.0033, 0.7376, 0.6568], ["O", 0.2365, 0.0668, 0.6184], ["O", 0.525, 0.4686, 0.771], ["O", 0.7968, 0.3242, 0.6779], ["Si", 0.2571, 0.7657, 0.8635], ["O", 0.4185, 0.6962, 0.6363], ["O", 0.7458, 0.9644, 0.7959], ["O", 0.8563, 0.6142, 0.8286], ["O", 0.7952, 0.9397, 0.9633], ["O", 0.4941, 0.7281, 0.5336], ["O", 0.1618, 0.3211, 0.7623], ["O", 0.9372, 0.2204, 0.9512], ["O", 0.5562, 0.0782, 0.7576], ["O", 0.8144, 0.758, 0.59], ["O", 0.345, 0.5109, 0.9643], ["Si", 0.1184, 0.1692, 0.5139], ["Si", 0.8523, 0.9422, 0.5093], ["Ti", 0.3754, 0.0042, 0.8867], ["O", 0.0543, 0.4843, 0.9172], ["O", 0.3719, 0.0061, 0.8239], ["O", 0.7888, 0.818, 0.4976], ["O", 0.9967, 0.0101, 0.919], ["O", 0.3339, 0.0164, 0.9453], ["O", 0.794, 0.2905, 0.5045], ["Si", 0.6427, 0.5308, 0.786], ["O", 0.5428, 0.8759, 0.7707], ["Si", 0.9757, 0.7459, 0.7071], ["O", 0.3122, 0.4739, 0.6376], ["O", 0.5422, 0.7457, 0.7056], ["O", 0.3549, 0.2217, 0.6666]]}, "structure_after_r2scan": {"lattice_angstrom": [[11.361, 0.0, 0.0], [0.0, 11.361, 0.0], [0.0, 0.0, 31.804]], "sites_fractional": [["Ge", 0.0203, 0.9977, 0.4386], ["Ge", 0.251, 0.251, 0.4407], ["Ge", 0.0367, 0.5222, 0.449], ["Ge", 0.2416, 0.728, 0.4384], ["Ge", 0.5202, 0.0214, 0.446], ["Ge", 0.7543, 0.1586, 0.4636], ["Ge", 0.4951, 0.4547, 0.4369], ["Ge", 0.7448, 0.7367, 0.445], ["Ge", 0.1225, 0.378, 0.4008], ["Ge", 0.3752, 0.1175, 0.4007], ["Ge", 0.1356, 0.868, 0.396], ["Ge", 0.3848, 0.6125, 0.4006], ["Ge", 0.6575, 0.3481, 0.4043], ["Ge", 0.8754, 0.1176, 0.4021], ["Ge", 0.6264, 0.8751, 0.4033], ["Ge", 0.8806, 0.618, 0.4041], ["Ge", 0.9963, 0.2504, 0.358], ["Ge", 0.2528, 0.0004, 0.3547], ["Ge", 0.9973, 0.7464, 0.3569], ["Ge", 0.251, 0.4987, 0.3558], ["Ge", 0.5046, 0.2531, 0.3582], ["Ge", 0.7486, 0.9975, 0.3569], ["Ge", 0.5011, 0.7501, 0.3576], ["Ge", 0.7469, 0.4974, 0.3579], ["Ge", 0.125, 0.125, 0.3126], ["Ge", 0.375, 0.375, 0.3126], ["Ge", 0.125, 0.625, 0.3126], ["Ge", 0.375, 0.875, 0.3126], ["Ge", 0.625, 0.125, 0.3126], ["Ge", 0.875, 0.375, 0.3126], ["Ge", 0.625, 0.625, 0.3126], ["Ge", 0.875, 0.875, 0.3126], ["Ge", 0.0, 0.0, 0.2679], ["Ge", 0.25, 0.25, 0.2679], ["Ge", 0.0, 0.5, 0.2679], ["Ge", 0.25, 0.75, 0.2679], ["Ge", 0.5, 0.0, 0.2679], ["Ge", 0.75, 0.25, 0.2679], ["Ge", 0.5, 0.5, 0.2679], ["Ge", 0.75, 0.75, 0.2679], ["Ge", 0.125, 0.375, 0.2233], ["Ge", 0.375, 0.125, 0.2233], ["Ge", 0.125, 0.875, 0.2233], ["Ge", 0.375, 0.625, 0.2233], ["Ge", 0.625, 0.375, 0.2233], ["Ge", 0.875, 0.125, 0.2233], ["Ge", 0.625, 0.875, 0.2233], ["Ge", 0.875, 0.625, 0.2233], ["Ge", 0.0, 0.25, 0.1786], ["Ge", 0.25, 0.0, 0.1786], ["Ge", 0.0, 0.75, 0.1786], ["Ge", 0.25, 0.5, 0.1786], ["Ge", 0.5, 0.25, 0.1786], ["Ge", 0.75, 0.0, 0.1786], ["Ge", 0.5, 0.75, 0.1786], ["Ge", 0.75, 0.5, 0.1786], ["Ge", 0.125, 0.125, 0.134], ["Ge", 0.375, 0.375, 0.134], ["Ge", 0.125, 0.625, 0.134], ["Ge", 0.375, 0.875, 0.134], ["Ge", 0.625, 0.125, 0.134], ["Ge", 0.875, 0.375, 0.134], ["Ge", 0.625, 0.625, 0.134], ["Ge", 0.875, 0.875, 0.134], ["Ge", 0.0017, 0.0026, 0.0871], ["Ge", 0.2463, 0.2512, 0.0872], ["Ge", 0.003, 0.4981, 0.0898], ["Ge", 0.2537, 0.7559, 0.0895], ["Ge", 0.496, 0.9957, 0.0881], ["Ge", 0.747, 0.2502, 0.0916], ["Ge", 0.4962, 0.499, 0.0906], ["Ge", 0.7475, 0.7565, 0.0899], ["Ge", 0.1135, 0.3702, 0.0399], ["Ge", 0.3736, 0.1244, 0.0436], ["Ge", 0.145, 0.8905, 0.0421], ["Ge", 0.3796, 0.6293, 0.0461], ["Ge", 0.6202, 0.3716, 0.0479], ["Ge", 0.867, 0.1309, 0.0451], ["Ge", 0.6182, 0.8684, 0.0418], ["Ge", 0.8799, 0.6329, 0.0496], ["Ge", 0.9385, 0.2904, 0.999], ["Ge", 0.2512, 0.0259, 0.99], ["Ge", 0.0307, 0.739, 0.0091], ["Ge", 0.2344, 0.5212, 0.0057], ["Ge", 0.5211, 0.2273, 0.0021], ["Ge", 0.7233, 0.0207, 0.0028], ["Ge", 0.5361, 0.7023, 0.9973], ["Ge", 0.7487, 0.5054, 0.0121], ["O", 0.4399, 0.2881, 0.9603], ["O", 0.6191, 0.2824, 0.8805], ["O", 0.6453, 0.0812, 0.6457], ["Si", 0.5763, 0.1954, 0.7656], ["Si", 0.5271, 0.7358, 0.6539], ["O", 0.6017, 0.155, 0.4523], ["Si", 0.5518, 0.1739, 0.8571], ["Si", 0.3001, 0.5924, 0.6486], ["O", 0.4497, 0.0679, 0.605], ["Si", 0.8309, 0.9468, 0.6876], ["O", 0.3199, 0.8836, 0.5659], ["Ti", 0.4047, 0.8458, 0.5202], ["O", 0.1292, 0.4067, 0.8342], ["O", 0.9877, 0.3949, 0.6802], ["Si", 0.8701, 0.4695, 0.7999], ["Ti", 0.7042, 0.2273, 0.6339], ["O", 0.9776, 0.9272, 0.4857], ["O", 0.2105, 0.7234, 0.8144], ["Ti", 0.5884, 0.5952, 0.516], ["O", 0.4878, 0.2369, 0.531], ["O", 0.1026, 0.1178, 0.462], ["O", 0.6243, 0.6973, 0.8841], ["O", 0.6503, 0.0705, 0.855], ["Si", 0.043, 0.1309, 0.933], ["O", 0.0778, 0.7084, 0.7343], ["O", 0.4941, 0.8865, 0.8905], ["O", 0.1313, 0.1167, 0.9735], ["O", 0.4989, 0.4619, 0.9094], ["Si", 0.2004, 0.9552, 0.5775], ["Ti", 0.2304, 0.2174, 0.7208], ["Ti", 0.041, 0.6246, 0.9244], ["O", 0.6245, 0.1256, 0.9799], ["O", 0.8731, 0.6084, 0.7094], ["O", 0.8462, 0.4098, 0.9839], ["Si", 0.5249, 0.7122, 0.7514], ["Ti", 0.3777, 0.4964, 0.7364], ["O", 0.2847, 0.8501, 0.7467], ["O", 0.7602, 0.0131, 0.4844], ["O", 0.3305, 0.3487, 0.7194], ["O", 0.9418, 0.2239, 0.7506], ["O", 0.8712, 0.3461, 0.8267], ["O", 0.8731, 0.0787, 0.8304], ["Ti", 0.0645, 0.7115, 0.603], ["O", 0.6498, 0.6245, 0.4641], ["Si", 0.7761, 0.8783, 0.5921], ["Si", 0.7379, 0.6236, 0.6008], ["O", 0.2999, 0.804, 0.4815], ["O", 0.7324, 0.48, 0.906], ["O", 0.5489, 0.2578, 0.7219], ["O", 0.4809, 0.4787, 0.6901], ["O", 0.3437, 0.4447, 0.5544], ["O", 0.9102, 0.8489, 0.7112], ["O", 0.7508, 0.4582, 0.7699], ["O", 0.1265, 0.4079, 0.5773], ["O", 0.1294, 0.6422, 0.4609], ["O", 0.3745, 0.3524, 0.4513], ["O", 0.5695, 0.3078, 0.633], ["O", 0.854, 0.9412, 0.5558], ["Si", 0.616, 0.4224, 0.8842], ["Ti", 0.8552, 0.4692, 0.6789], ["O", 0.652, 0.6025, 0.9835], ["Si", 0.0238, 0.4703, 0.5494], ["Ti", 0.9524, 0.2248, 0.6946], ["Si", 0.5591, 0.9887, 0.6215], ["O", 0.1012, 0.2017, 0.8941], ["O", 0.2264, 0.5168, 0.7691], ["O", 0.2903, 0.2488, 0.5922], ["Si", 0.3905, 0.3977, 0.9331], ["O", 0.8013, 0.2114, 0.5866], ["Si", 0.7623, 0.9925, 0.8407], ["O", 0.6837, 0.5595, 0.5594], ["O", 0.8888, 0.6799, 0.9063], ["O", 0.7066, 0.9412, 0.7141], ["O", 0.3834, 0.69, 0.8724], ["O", 0.2797, 0.6033, 0.6985], ["Si", 0.2629, 0.3902, 0.5907], ["Ti", 0.4658, 0.3252, 0.679], ["O", 0.4716, 0.7274, 0.9485], ["O", 0.2304, 0.2475, 0.4998], ["O", 0.624, 0.4894, 0.839], ["O", 0.5129, 0.8785, 0.65], ["O", 0.2974, 0.0981, 0.7485], ["O", 0.8129, 0.5296, 0.6277], ["Ti", 0.8583, 0.2086, 0.7977], ["O", 0.8815, 0.0787, 0.6856], ["Si", 0.874, 0.2612, 0.5463], ["Si", 0.638, 0.9447, 0.7575], ["O", 0.0425, 0.4536, 0.4986], ["O", 0.4001, 0.6564, 0.7628], ["Ti", 0.3727, 0.9696, 0.7692], ["O", 0.6261, 0.6488, 0.7787], ["Si", 0.1257, 0.4246, 0.7832], ["O", 0.0016, 0.1969, 0.5342], ["O", 0.2002, 0.6473, 0.6179], ["O", 0.4826, 0.9665, 0.4958], ["Ti", 0.7636, 0.6156, 0.8779], ["Ti", 0.3963, 0.3365, 0.5148], ["Si", 0.4957, 0.7449, 0.8982], ["O", 0.8047, 0.8949, 0.8744], ["O", 0.1529, 0.6708, 0.891], ["O", 0.5145, 0.2239, 0.8102], ["O", 0.5064, 0.4686, 0.4944], ["O", 0.7158, 0.1936, 0.7743], ["O", 0.0956, 0.8626, 0.5856], ["O", 0.9984, 0.7835, 0.9571], ["O", 0.4373, 0.1315, 0.8818], ["O", 0.6397, 0.9228, 0.5853], ["O", 0.9047, 0.3959, 0.558], ["Ti", 0.2251, 0.7042, 0.7574], ["Ti", 0.1378, 0.3578, 0.8868], ["O", 0.2915, 0.3566, 0.9001], ["O", 0.2436, 0.8763, 0.8792], ["Ti", 0.8904, 0.8819, 0.9235], ["O", 0.6369, 0.6836, 0.6288], ["O", 0.011, 0.606, 0.5631], ["O", 0.813, 0.9059, 0.6395], ["O", 0.1194, 0.6195, 0.9835], ["O", 0.9926, 0.4755, 0.7741], ["O", 0.1043, 0.1865, 0.6864], ["Si", 0.331, 0.1363, 0.621], ["O", 0.1734, 0.0427, 0.5378], ["O", 0.9974, 0.7135, 0.6535], ["O", 0.2265, 0.0387, 0.6178], ["O", 0.506, 0.4512, 0.7708], ["O", 0.7898, 0.3047, 0.6756], ["Si", 0.2514, 0.7436, 0.8623], ["O", 0.4143, 0.6687, 0.6355], ["O", 0.7233, 0.9286, 0.7969], ["O", 0.8483, 0.5816, 0.8301], ["O", 0.7899, 0.9347, 0.9619], ["O", 0.4998, 0.7185, 0.5293], ["O", 0.1513, 0.2983, 0.7623], ["O", 0.9389, 0.2163, 0.9504], ["O", 0.5435, 0.0545, 0.7581], ["O", 0.8093, 0.7398, 0.5849], ["O", 0.3264, 0.4946, 0.9626], ["Si", 0.1221, 0.1519, 0.5122], ["Si", 0.8468, 0.9184, 0.5058], ["Ti", 0.3693, 0.9816, 0.8867], ["O", 0.0551, 0.4655, 0.9195], ["O", 0.3681, 0.9774, 0.8227], ["O", 0.7927, 0.7895, 0.4947], ["O", 0.9907, 0.0039, 0.9188], ["O", 0.3297, 0.9943, 0.9453], ["O", 0.7933, 0.2565, 0.5038], ["Si", 0.6244, 0.508, 0.7883], ["O", 0.5275, 0.8518, 0.7631], ["Si", 0.9649, 0.718, 0.7036], ["O", 0.3011, 0.4506, 0.6353], ["O", 0.5546, 0.7074, 0.7025], ["O", 0.3504, 0.1907, 0.6675]]}, "definitions": "The barrier for holes is the channel's valence edge less the insulator's, and that for electrons is the insulator's conduction edge less the channel's. By our own rule, the glass's valence edge passes over one filled level for every 20 anions, which in oxides usually puts it 0.2 to 0.7 eV under the highest, and with nitrogen can put it further. Its conduction edge passes over up to as many empty levels that are spread over fewer than ten atoms.", "run_times": ["r²SCAN and HSE06 on the channel's crystal in our DFT code (8 atoms): 44 s on 16 vCPUs (Intel Xeon).", "melt, quench and vibrations of the glass with PET-MAD, 6 runs (111 atoms): 844 to 1,694 s each on 4 vCPUs (AMD EPYC, Intel Xeon).", "r²SCAN relaxation of the glass in our DFT code, 6 runs (111 atoms): 128 to 650 s each on 16 vCPUs (AMD EPYC).", "levels of the glass in our DFT code, once with HSE06 and twice with dielectric-dependent PBE0, 6 runs (111 atoms): 292 to 588 s each on 16 vCPUs (AMD EPYC, Intel Xeon).", "melt and quench of the insulator on the channel with PET-MAD, 10 runs (239 atoms): 868 to 1,263 s each on 16 vCPUs (AMD EPYC).", "r²SCAN relaxation of the stack in our DFT code, 10 runs (239 atoms): 219 to 522 s each on 16 vCPUs (AMD EPYC, Intel Xeon)."]}